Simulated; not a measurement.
{"formula": "SrBiO3", "space_group": "C2/c", "property": "Seebeck coefficient against doping and temperature", "of": {"carriers": "electrons"}, "method": {"name": "Boltzmann equation at a constant relaxation time, on r²SCAN's bands with spin–orbit coupling", "program": "The DFT code and BoltzTraP2 26.3.1", "known_error": "In our tests on 18 doped crystals with gaps under 1 eV in r²SCAN, it missed 76 measured coefficients by 24 μV/K in the median, and nine in ten by under 100."}, "notes": ["BoltzTraP2 interpolated the bands from 478 k-points that symmetry leaves distinct, and misses further points near the edges by about 3 meV.", "Each mass is that of one parabolic band with as many electrons and the same conductivity or Seebeck coefficient. Those are of the electrons alone, and count the undoped crystal's own among them.", "The values without an axis are for grains of all orientations side by side. In so low a symmetry the axes are the conductivity's principal ones, which are found anew at each doping and temperature.", "While one sign of carrier conducts, the coefficient depends on how the relaxation time changes with energy, and not on its length. The second set of values has scattering in proportion to the density of states, which in doped crystals missed measurements by more, nearly always falling short, and sometimes had the wrong sign.", "Doping only moves the Fermi level in the static crystal's bands, which is crude at 10²¹ per cm³. Phonon drag and polarons are left out, and whether the crystal can be so doped or so heated isn't calculated."], "caution": "Some of these results are doubtful; see the notes after them.", "structure": {"cell": {"a": 10.582, "b": 6.047, "c": 10.328, "beta": 109.21}, "sites": [["Sr", "8f", 0.1371, 0.2038, 0.6311], ["Bi", "4c", 0.25, 0.25, 0], ["Bi", "4e", 0, 0.276, 0.25], ["O", "8f", 0.0786, 0.2313, 0.0647], ["O", "8f", 0.1523, 0.4587, 0.8309], ["O", "8f", 0.1759, 0.027, 0.3736]], "relaxed_in": "r²SCAN", "starting_structure": "a calculated one from the Alexandria database"}, "values": {"net_doping_per_cm3": [1e+18, 1e+19, 1e+20, 1e+21], "seebeck_coefficient_microvolt_per_K": {"300 K": [-451, -257, -96, -35], "600 K": [-543, -348, -166, -60], "900 K": [-360, -399, -219, -80]}, "seebeck_coefficient_with_scattering_by_density_of_states_microvolt_per_K": {"300 K": [-393, -206, -62, 8], "600 K": [-487, -292, -115, 8], "900 K": [-460, -339, -154, -4]}, "seebeck_coefficient_by_axis_microvolt_per_K": {"best conducting": {"300 K": [-449, -256, -96, -31], "600 K": [-543, -348, -167, -54], "900 K": [-398, -399, -218, -73]}, "second": {"300 K": [-453, -259, -95, -34], "600 K": [-543, -348, -165, -61], "900 K": [-390, -399, -218, -82]}, "third": {"300 K": [-452, -258, -96, -41], "600 K": [-543, -349, -167, -69], "900 K": [-276, -397, -223, -89]}}, "conductivity_over_relaxation_time_1e18_per_ohm_m_s": {"300 K": [0.065, 0.65, 6.2, 48], "600 K": [0.062, 0.61, 5.9, 45], "900 K": [0.13, 0.58, 5.5, 41]}, "conductivity_over_relaxation_time_by_axis_1e18_per_ohm_m_s": {"best conducting": {"300 K": [0.084, 0.84, 7.9, 61], "600 K": [0.08, 0.79, 7.6, 57], "900 K": [0.16, 0.75, 7.1, 51]}, "second": {"300 K": [0.059, 0.59, 5.7, 43], "600 K": [0.057, 0.56, 5.4, 40], "900 K": [0.11, 0.53, 5.0, 37]}, "third": {"300 K": [0.051, 0.51, 4.9, 40], "600 K": [0.049, 0.49, 4.7, 38], "900 K": [0.11, 0.47, 4.4, 35]}}, "undoped_seebeck_coefficient_microvolt_per_K": {"600 K": -317, "900 K": -235}, "undoped_seebeck_coefficient_with_scattering_by_density_of_states_microvolt_per_K": {"600 K": -693, "900 K": -466}, "undoped_seebeck_coefficient_by_axis_microvolt_per_K": {"best conducting": {"600 K": -383, "900 K": -297}, "second": {"600 K": -121, "900 K": -109}, "third": {"600 K": -443, "900 K": -283}}, "undoped_conductivity_over_relaxation_time_1e18_per_ohm_m_s": {"600 K": 0.004, "900 K": 0.1}, "undoped_conductivity_over_relaxation_time_by_axis_1e18_per_ohm_m_s": {"best conducting": {"600 K": 0.0049, "900 K": 0.12}, "second": {"600 K": 0.0037, "900 K": 0.093}, "third": {"600 K": 0.0033, "900 K": 0.086}}, "undoped_carriers_of_each_sign_per_cm3": {"600 K": 4.7e+16, "900 K": 1.3e+18}, "fermi_level_above_the_conduction_band_bottom_eV": {"300 K": [-0.07, 0.0, 0.1, 0.4], "600 K": [-0.19, -0.07, 0.08, 0.38], "900 K": [-0.3, -0.16, 0.04, 0.35]}, "conductivity_mass_in_electron_masses": {"300 K": [0.43, 0.44, 0.46, 0.59], "600 K": [0.46, 0.46, 0.48, 0.62], "900 K": [0.49, 0.5, 0.51, 0.69]}, "seebeck_mass_in_electron_masses": {"300 K": [0.72, 0.72, 0.74, 1.2], "600 K": [0.75, 0.75, 0.77, 1.0], "900 K": [0.79, 0.79, 0.81, 0.93]}, "highest_power_factor_over_relaxation_time_1e10_W_per_m_K2_s": {"300 K": 5.9, "600 K": 18, "900 K": 32}, "doping_at_that_power_factor_per_cm3": {"300 K": 5e+19, "600 K": 7e+20, "900 K": 4e+20}, "seebeck_coefficient_at_that_power_factor_microvolt_per_K": {"300 K": -132, "600 K": -73, "900 K": -130}, "with_a_coefficient_of_at_least_100_microvolt_per_K": {"highest_power_factor_over_relaxation_time_1e10_W_per_m_K2_s": {"600 K": 17}, "doping_at_that_power_factor_per_cm3": {"600 K": 3e+20}, "seebeck_coefficient_at_that_power_factor_microvolt_per_K": {"600 K": -109}}, "gap_of_these_bands_eV": 0.84}, "ground_state": {"method": "r²SCAN", "program": "dft", "energy_above_hull_meV_per_atom": 14, "magnetic_order": "none"}, "notes_on_the_results": {"notes": ["The undoped crystal's own electrons and holes change the coefficient by 10 μV/K or more up to 10¹⁸ per cm³ at 900 K, and the second set's often at heavier doping and lower temperature too. Those values hang on the gap, and on giving electrons and holes the same relaxation time. r²SCAN usually makes a gap too narrow. HSE06 gives these bands a gap of 1.29 eV.", "The bands have a gap of 0.84 eV, against a gap of 0.91 eV without spin–orbit coupling.", "Within 0.3 eV of their bottom, the conduction bands have minima at the zone-boundary point k = (1, 0, 0) (one valley) and at Γ (one valley, 0.01 eV higher). Here k is in the reciprocal axes of the conventional cell. Valleys with a barrier of under 15 meV between them count as one.", "The undoped values hang on the gap, and the coefficient above all on the assumption that electrons and holes have the same relaxation time. At 600 K they hold only for a perfect crystal, since a real one's defects can outnumber so few carriers. At 300 K the gap is too wide for the sums to give them.", "The highest power factor is sought among the dopings of 10¹⁷ to 10²¹ per cm³ that give the coefficient the carriers' own sign, and leave the Fermi level within 0.5 eV of the gap. At 600 K its coefficient is under 100 μV/K in size, so the carriers' own conduction of heat would leave a poor thermoelectric.", "The remaining notes are on the crystal's structure and ground state.", "The crystal lies 14 meV per atom above another structure of this formula, a measured one (COD 1008815) in space group P2_1/c.", "At its size, the gap in r²SCAN is typically 20 to 40% too narrow, by our tests, and can be under half the real one."]}, "run_times": {"this_property": ["r²SCAN+SOC single point with band energies, 4 runs (20 atoms, 64 k-points): from 30 s (bands at 37 k-points) to 97 s (bands at 132 k-points) on 16 vCPUs, summing to 4.9 min.", "BoltzTraP2, band interpolation and Boltzmann transport (20 atoms, 4 bands, 478 irreducible k-points): 3 s on 4 vCPUs (Intel Xeon).", "BoltzTraP2, band interpolation and search for valleys (20 atoms, 4 bands, 478 irreducible k-points): 2 s on 4 vCPUs (Intel Xeon).", "Together these used 78 vCPU-minutes."]}}